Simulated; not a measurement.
{"title": "A matched pair for the selective deposition of Ru: Ru(EtCp)₂, with SiMe₂Cl₂ as the inhibitor, on Cu(111) and on SiOCH", "precursor": "Ru(EtCp)₂ [bis(ethylcyclopentadienyl)ruthenium]", "inhibitor": "SiMe₂Cl₂ [dichlorodimethylsilane]", "series": ["Selective deposition: Ru(EtCp)₂ [bis(ethylcyclopentadienyl)ruthenium], after each inhibitor, on two surfaces. The first is bare Cu(111), and the second is methylated amorphous SiO₂ (a model of SiOCH), with 2.8 Si–CH₃ and 1.4 OH per nm²"], "method": "Plane-wave PAW DFT, on periodic slabs. Learned potentials quenched any glass and proposed the poses and paths, and r²SCAN+rVV10 refined the lowest, so it gives the structures, bond lengths and charges. The other functionals' energies are single points on those structures, with hybrids only where the slab has a gap. A lower pose or path may exist, and only a few sorts of first reaction were searched. On a layer those were up to three sorts at what is left of the surface, and one attack on the inhibitor.", "known_errors": "Such calculations failed our test of whether they predict a measured selectivity. A kinetic rule, which we fixed beforehand, turned their energies into a call of growth on one surface, on the other, or with no selectivity. It was right for 22 of 50 published cases (44%), where always saying “no selectivity” is right for 25. Of the 25 selective cases it got 6 and had 3 backwards, and it called 9 of the other 25 selective. Where all the functionals agreed it was right for 19 of 38. On 24 further cases it got 11, as does that same guess. This tests the slabs, the energies and that rule together, and says nothing of any one energy's accuracy. The simpler comparisons of rates that are given here weren't tested themselves, and neither they nor the methods' agreement should be read as a forecast of whether or where a film grows. Each surface is one small, ideal patch, which is taken to stay as it is. A rate is that of the most reactive site that was found, however scarce, so a face with few such sites can seem as reactive as one with many. Steps, grain boundaries, dirt, later reactions, the precursor's decomposition in the gas and the growth of nuclei are left out, so a ratio of first steps' rates isn't a film's selectivity. This method's transition states missed our check against measurements: r²SCAN+rVV10 put 18 of 19, mostly of small molecules on silicon and metals, lower against the gas than experiments do, and was off by 0.38 eV on average (76% of their mean size, or 3.7 decades in a rate at 250 °C), and rev-vdW-DF2 by 0.30 eV (59%). A second check judged r²SCAN+rVV10's mean errors by pass marks that we fixed beforehand. Its measurements are mostly of small molecules, and its desorptions mostly of weakly bound ones, near 200 K. The 55 free-energy barriers to desorption from metals were 22% off, mostly too high, which passes, but is no better than guessing one value for all (rev-vdW-DF2 was 30% off, mostly too low, and misses). Without Au and Ag r²SCAN+rVV10's error is 32%, which would miss. The 31 on bare oxides and graphite were 18% off, which passes (rev-vdW-DF2 was 29% off, and misses). The 20 prefactors of desorption were 1.5 decades off, mostly too high, which only just passes, but is no better than guessing one value for all. The 16 free-energy barriers to a first reaction on metals were 26% off, mostly too low, which misses (rev-vdW-DF2 was 26% off, mostly too low, and misses). The 14 free-energy barriers to a layer's decomposition on metals were 51% off, mostly too high, which misses, and is no better than guessing one value for all (rev-vdW-DF2 was 50% off, and misses). The worst was four times too high, in a perfect layer that left its fragments no free site, and 3 more layers gave no value. The 10 chances that a precursor reacts at a collision were 4.2 decades off, too high in 8, which misses, and is no better than guessing one value for all (rev-vdW-DF2 was 4.0 decades off, too high in 8, and misses). About half of those references are our estimates from the dose that saturates a face, whereas the calculation is for its best site. The 12 chances that H₂ or CH₄ reacts at a collision with a metal were 1.6 decades off, too high in 12, which passes (rev-vdW-DF2 was 1.0 decades off, too high in 10, and passes). The 43 full layers' densities were 27% off, which misses. On metals the outcome was right for 42 of 43 molecules that react on heating, and 18 of 27 that leave whole, which misses. Another 5 of its slowest cases hadn't ended. No rate was checked for a precursor of Mo, Ru or Hf, on a native oxide, or for any precursor on a layer. The SiOCH slab may not be in its lowest form. ", "definitions": "Energies are electronic ones, in eV, with no zero-point term. A binding energy, a top and a reaction energy count from the surface and the molecule apart, and are negative where they lie lower. A reaction's top is its highest saddle, or what stands in for one, and its products may lie higher still. Its barrier is that top above the whole molecule's bound state, as it's given. No barrier was searched between that state and the gas or a path's start, so the desorption barrier is taken as the binding's size. A reaction's values are those of the site where its path was followed, and its product may lie lower at another. A table of the fastest reaction's rates takes each method's own fastest at each temperature. But on a layer each reaction's way in from the gas was followed too, and gives the top where it's the harder step. A star marks what is bound to the surface, and ·H a molecule or ligand that has taken up a hydrogen.", "rates": {"about": "Rates are by transition-state theory, from each named method's energies on r²SCAN+rVV10's structures, with a value for each temperature. The spread is the range of the methods' logarithms. rev-vdW-DF2 and optB88-vdW are close kin, so their agreement shows little. Gases are ideal, with their translation, rigid rotation, symmetry number and spin. Calculated vibrations are r²SCAN+rVV10's harmonic ones, of the whole molecule and of the surface's light atoms that it engages. A small imaginary one counts as real, and any under 50 cm⁻¹ is raised to that. Estimated vibrations come from a rule of ours, which turns a gas's rigid motions into soft vibrations and is fitted to calculated ones, so their prefactors are only typical ones. On 919 calculated states, most of them outside that fit, it misses the free energy's thermal part by 12% on average (about 13-fold in a rate at 280 °C), and by far more with bulky ligands, so it's shifted to match a like calculated state where there is one. Every site is taken to cover 0.2 nm², to match the calculated one, to ignore its neighbours and to trap each molecule that strikes it while it's empty. Desorption follows from that by detailed balance. “At once” marks a constant over kT/h, about 10¹³ s⁻¹, where this theory fails and no spread is given. A reaction's rate is how fast an unreacted site is converted for good, if that were its only reaction. A product can fall back until its by-product leaves, or until a further step uses it up, which is assumed to take a second. Only the time that a site spends unreacted is counted, so a rate can exceed that step's. An H atom that splits off an arriving molecule on a metal is assumed not to return. The rate includes the wait for a molecule, so it can't exceed the collisions, and methods that all reach that limit may still differ on the barrier. Tunnelling, other conformers and a weakly bound molecule's free gliding are left out, so the spread isn't the whole error. These are single steps on an ideal face, and not rates of growth.", "celsius": [150, 250, 350], "pressures_Pa": {"precursor": 10, "inhibitor": 100}}, "surfaces": {"Cu(111)": {"is": "bare Cu(111)", "work_function_eV": {"r²SCAN+rVV10": 4.93}}, "SiOCH": {"is": "methylated amorphous SiO₂ (a model of SiOCH), with 2.8 Si–CH₃ and 1.4 OH per nm²", "note": "This is one patch of 1.5 nm² of one glass, whose sites differ from each other and from other patches'. It has strained small rings, and hollows about 5 Å deep. Its methyls are all on top, where a real low-k film also has them inside, and often pores.", "slab's_band_edges_from_the_vacuum_eV": {"r²SCAN+rVV10": {"highest_filled": -7.73, "lowest_empty": -1.43}, "HSE06-D3(BJ)": {"highest_filled": -8.57, "lowest_empty": -1.24}}}}, "precursor_on_the_clean_surfaces": {"Cu(111)": {"cell": "0.88 nm², 64 atoms before the gas, 4×4 k-points and 510 eV", "whole_molecule": {"held_by": "no bond or hydrogen bond, going by distances", "shortest_distances_Å": {"its H to the face's Cu": 2.29}, "bader_charge_of_the_bound_molecule_e": -0.06, "binding_energy_eV": {"r²SCAN+rVV10": -1.11, "rev-vdW-DF2": -0.88, "optB88-vdW": -1.16, "spread": "0.28 eV (25%)"}, "vibrations": "calculated", "desorption": {"log10_prefactor_per_second_at_250_C": 16.8, "log10_rate_constant_per_second": {"r²SCAN+rVV10": [4.1, 6.6, 8.2], "rev-vdW-DF2": [6.8, 8.8, 10.0], "optB88-vdW": [3.6, 6.1, 7.8], "spread": [3.2, 2.7, 2.2]}}}, "fastest_reaction_by_r²SCAN+rVV10_at_250_C": {"equation": "Ru(EtCp)₂ → C₁₄H₁₇Ru* + H*, by C–H scission", "doubts": ["Some of these results are doubtful; see the notes after them."], "sort": "scission of one of its C–H bonds", "lengths_at_its_top_Å": {"C–H, parting": 1.61}, "bader_charge_of_the_gas's_atoms_at_its_end_e": -0.65, "barrier_eV": {"r²SCAN+rVV10": 1.07, "rev-vdW-DF2": 1.22, "optB88-vdW": 1.33, "spread": "0.26 eV (24%)"}, "top_eV": {"r²SCAN+rVV10": -0.04, "rev-vdW-DF2": 0.34, "optB88-vdW": 0.17, "spread": "0.38 eV"}, "reaction_energy_eV": {"r²SCAN+rVV10": -1.02, "rev-vdW-DF2": -0.47, "optB88-vdW": -0.62, "spread": "0.55 eV (54%)"}, "vibrations": "calculated and estimated", "log10_prefactor_per_second_at_250_C": 12.4, "notes_on_the_results": {"doubts": ["By r²SCAN+rVV10 at 250 °C its H could return within a second, so its rate holds only if that H is carried off.", "On its path the molecule comes near its periodic image, so the values include that contact."]}}, "log10_rate_of_the_fastest_reaction_per_site_per_second": {"r²SCAN+rVV10": [1.4, 1.3, 1.0], "rev-vdW-DF2": [-2.8, -2.4, -2.1], "optB88-vdW": [-1.5, -0.8, -0.7], "spread": [4.2, 3.7, 3.1]}, "other_reactions": [{"equation": "Ru(EtCp)₂ → Ru(EtCp)* + EtCp*", "doubts": ["Its top is the highest structure on the lowest way through all that DFT's search calculated, and may be no true saddle.", "Some of these results are doubtful; see the notes after them."], "r²SCAN+rVV10": {"top_eV": 0.21, "reaction_energy_eV": -0.8}, "notes_on_the_results": {"doubts": ["At 250 °C its product mostly falls back.", "On its path the molecule comes near its periodic image, so the values include that contact."]}}]}, "SiOCH": {"cell": "1.45 nm², 109 atoms before the gas, 1×1 k-points and 540 eV", "whole_molecule": {"held_by": "no bond or hydrogen bond, going by distances", "shortest_distances_Å": {"its C to the face's H": 2.1}, "bader_charge_of_the_bound_molecule_e": 0.03, "binding_energy_eV": {"r²SCAN+rVV10": -0.84, "rev-vdW-DF2": -0.77, "optB88-vdW": -1.1, "HSE06-D3(BJ)": -0.97, "ωB97M-V": -0.9, "spread": "0.33 eV (39%)"}, "vibrations": "calculated", "desorption": {"log10_prefactor_per_second_at_250_C": 17.3, "log10_rate_constant_per_second": {"r²SCAN+rVV10": [8.6, 10.3, 11.4], "rev-vdW-DF2": [9.3, 10.9, 11.9], "optB88-vdW": [5.5, 7.8, 9.3], "HSE06-D3(BJ)": [7.0, 9.0, 10.3], "ωB97M-V": [7.8, 9.6, 10.8], "spread": [3.8, 3.1, 2.6]}}}, "fastest_reaction_by_r²SCAN+rVV10_at_250_C": {"equation": "O–H* + Ru(EtCp)₂ → O–Ru(EtCp)* + EtCpH", "doubts": ["Some of these results are doubtful; see the notes after them."], "sort": "exchange of its EtCp with the face's O–H", "lengths_at_its_top_Å": {"O–H, parting": 1.24, "H–C, forming": 1.35, "Ru–O, forming": 2.17}, "barrier_eV": {"r²SCAN+rVV10": 2.02, "rev-vdW-DF2": 1.98, "optB88-vdW": 1.91, "HSE06-D3(BJ)": 2.21, "ωB97M-V": 2.35, "spread": "0.44 eV (22%)"}, "top_eV": {"r²SCAN+rVV10": 1.18, "rev-vdW-DF2": 1.2, "optB88-vdW": 0.81, "HSE06-D3(BJ)": 1.24, "ωB97M-V": 1.44, "spread": "0.63 eV (53%)"}, "reaction_energy_with_the_by_product_in_the_gas_eV": {"r²SCAN+rVV10": 1.98, "rev-vdW-DF2": 1.89, "optB88-vdW": 1.57, "HSE06-D3(BJ)": 1.96, "ωB97M-V": 2.02, "spread": "0.45 eV (23%)"}, "desorption_barrier_of_the_by_product_eV": {"r²SCAN+rVV10": 1.73, "rev-vdW-DF2": 1.62, "optB88-vdW": 1.71, "HSE06-D3(BJ)": 1.57, "ωB97M-V": 1.57, "spread": "0.16 eV (9%)"}, "vibrations": "calculated", "log10_prefactor_per_second_at_250_C": 12.2, "notes_on_the_results": {"doubts": ["A stretch of its way has no located saddle, and a higher one may lie there."]}}, "log10_rate_of_the_fastest_reaction_per_site_per_second": {"r²SCAN+rVV10": [-18.6, -14.5, -11.5], "rev-vdW-DF2": [-17.8, -13.6, -10.9], "optB88-vdW": [-13.9, -10.6, -8.3], "HSE06-D3(BJ)": [-18.7, -14.3, -11.4], "ωB97M-V": [-19.5, -15.1, -12.5], "spread": [5.6, 4.5, 4.2]}}}, "inhibitor_on_the_clean_surfaces": {"Cu(111)": {"cell": "0.88 nm², 64 atoms before the gas, 4×4 k-points and 510 eV", "whole_molecule": {"held_by": "no bond or hydrogen bond, going by distances", "shortest_distances_Å": {"its Cl to the face's Cu": 3.0}, "bader_charge_of_the_bound_molecule_e": -0.02, "binding_energy_eV": {"r²SCAN+rVV10": -0.55, "rev-vdW-DF2": -0.39, "optB88-vdW": -0.52, "spread": "0.16 eV (29%)"}, "vibrations": "calculated", "desorption": {"log10_prefactor_per_second_at_250_C": 15.9, "log10_rate_constant_per_second": {"r²SCAN+rVV10": [10.6, 11.6, 12.3], "rev-vdW-DF2": [12.4, "at once", "at once"], "optB88-vdW": [10.9, 11.9, 12.5], "spread": [1.8, null, null]}}}, "fastest_reaction_by_r²SCAN+rVV10_at_250_C": {"equation": "SiMe₂Cl₂ → SiC₂H₆Cl* + Cl*", "sort": "a reaction in which its Si–Cl bond parts", "lengths_at_its_top_Å": {"Si–Cl, parting": 2.21}, "bader_charge_of_the_gas's_atoms_at_its_end_e": -0.62, "barrier_eV": {"r²SCAN+rVV10": 0.88, "rev-vdW-DF2": 0.9, "optB88-vdW": 0.95, "spread": "0.07 eV (8%)"}, "top_eV": {"r²SCAN+rVV10": 0.34, "rev-vdW-DF2": 0.51, "optB88-vdW": 0.44, "spread": "0.17 eV (50%)"}, "reaction_energy_eV": {"r²SCAN+rVV10": -1.2, "rev-vdW-DF2": -0.73, "optB88-vdW": -0.75, "spread": "0.47 eV (39%)"}, "vibrations": "calculated", "log10_prefactor_per_second_at_250_C": 12.4}, "log10_rate_of_the_fastest_reaction_per_site_per_second": {"r²SCAN+rVV10": [-3.3, -2.4, -2.2], "rev-vdW-DF2": [-5.3, -4.9, -5.8], "optB88-vdW": [-4.4, -4.6, -5.7], "spread": [2.0, 2.5, 3.6]}, "other_reactions": [{"equation": "SiMe₂Cl₂ → SiMe₂Cl* + Cl*", "r²SCAN+rVV10": {"top_eV": 0.34, "reaction_energy_eV": -1.17}}, {"equation": "SiMe₂Cl₂ → C₂H₅Cl₂Si* + H*, by C–H scission", "doubts": ["Some of these results are doubtful; see the notes after them."], "r²SCAN+rVV10": {"top_eV": 0.79, "reaction_energy_eV": -0.23}, "notes_on_the_results": {"doubts": ["Its reaction energy is that of a lower form of the product, to which no way was calculated."]}}]}, "SiOCH": {"cell": "1.45 nm², 109 atoms before the gas, 1×1 k-points and 540 eV", "whole_molecule": {"held_by": "1 hydrogen bond between its Cl and the face's H", "shortest_distances_Å": {"its Cl to the face's H": 2.49}, "bader_charge_of_the_bound_molecule_e": 0.02, "binding_energy_eV": {"r²SCAN+rVV10": -0.59, "rev-vdW-DF2": -0.57, "optB88-vdW": -0.77, "HSE06-D3(BJ)": -0.71, "ωB97M-V": -0.64, "spread": "0.20 eV (34%)"}, "vibrations": "calculated", "desorption": {"log10_prefactor_per_second_at_250_C": 16.4, "log10_rate_constant_per_second": {"r²SCAN+rVV10": [10.6, 11.7, 12.5], "rev-vdW-DF2": [10.9, 12.0, 12.7], "optB88-vdW": [8.5, 10.1, 11.1], "HSE06-D3(BJ)": [9.2, 10.6, 11.5], "ωB97M-V": [10.1, 11.3, 12.1], "spread": [2.4, 1.9, 1.6]}}}, "fastest_reaction_by_r²SCAN+rVV10_at_250_C": {"equation": "O–H* + SiMe₂Cl₂ → O–SiMe₂Cl* + HCl", "sort": "exchange of its Cl with the face's O–H", "lengths_at_its_top_Å": {"O–H, parting": 0.98, "Si–Cl, parting": 2.24, "H–Cl, forming": 2.16, "Si–O, forming": 2.03}, "barrier_eV": {"r²SCAN+rVV10": 1.12, "rev-vdW-DF2": 1.1, "optB88-vdW": 1.14, "HSE06-D3(BJ)": 1.16, "ωB97M-V": 1.12, "spread": "0.06 eV (5%)"}, "top_eV": {"r²SCAN+rVV10": 0.52, "rev-vdW-DF2": 0.54, "optB88-vdW": 0.37, "HSE06-D3(BJ)": 0.44, "ωB97M-V": 0.48, "spread": "0.17 eV (33%)"}, "reaction_energy_with_the_by_product_in_the_gas_eV": {"r²SCAN+rVV10": -0.42, "rev-vdW-DF2": -0.4, "optB88-vdW": -0.53, "HSE06-D3(BJ)": -0.49, "ωB97M-V": -0.48, "spread": "0.13 eV (31%)"}, "desorption_barrier_of_the_by_product_eV": {"r²SCAN+rVV10": 0.31, "rev-vdW-DF2": 0.28, "optB88-vdW": 0.38, "HSE06-D3(BJ)": 0.33, "ωB97M-V": 0.31, "spread": "0.10 eV (32%)"}, "vibrations": "calculated", "log10_prefactor_per_second_at_250_C": 11.6}, "log10_rate_of_the_fastest_reaction_per_site_per_second": {"r²SCAN+rVV10": [-6.9, -5.5, -4.6], "rev-vdW-DF2": [-7.1, -5.7, -4.7], "optB88-vdW": [-5.1, -4.0, -3.3], "HSE06-D3(BJ)": [-6.0, -4.8, -4.0], "ωB97M-V": [-6.4, -5.2, -4.3], "spread": [2.0, 1.7, 1.4]}}}, "inhibitor_layers": {"Cu(111)": {"form": "a layer of SiC₂H₆Cl and Cl from SiMe₂Cl₂, held by Si–Cu and Cl–Cu bonds (SiMe₂Cl₂ → SiC₂H₆Cl* + Cl*)", "molecules_in_the_cell": 3, "molecules_per_nm2": 2.0, "height_Å": 4.1, "bonds_to_the_face_of_its_largest_fragment": {"Si–Cu": {"for_each_molecule": 2.0, "mean_Å": 2.48}, "Cl–Cu": {"for_each_molecule": 1.0, "mean_Å": 2.57}}, "share_of_the_face_hidden_from_above": 0.86, "widest_opening_from_above_Å": 1.3, "widest_opening_with_one_missing_Å": 6.6, "energy_of_adding_the_first_eV": {"r²SCAN+rVV10": -1.19, "rev-vdW-DF2": -0.73, "optB88-vdW": -0.75, "spread": "0.46 eV (39%)"}, "notes_on_the_results": {"doubts": ["By r²SCAN+rVV10 this form wouldn't be taken up in 100 s at 100 Pa and then stay for a second, between 100 and 300 °C, so the layer may not form."]}}, "SiOCH": {"form": "a layer of SiC₂H₆Cl from SiMe₂Cl₂, held by Si–O bonds, in place of some of the face's H (SiMe₂Cl₂ + H* → SiC₂H₆Cl* + HCl)", "doubts": ["Some of these results are doubtful; see the notes after them."], "molecules_in_the_cell": 1, "molecules_per_nm2": 0.7, "height_Å": 3.2, "bonds_to_the_face": {"Si–O": {"for_each_molecule": 1.0, "mean_Å": 1.63}}, "share_of_the_face_hidden_from_above": 0.22, "widest_opening_from_above_Å": 10.3, "face's_protons_left_in_the_cell": {"O–H": 1}, "energy_of_adding_the_first_eV": {"r²SCAN+rVV10": -0.42, "rev-vdW-DF2": -0.4, "optB88-vdW": -0.53, "HSE06-D3(BJ)": -0.5, "ωB97M-V": -0.48, "spread": "0.13 eV (31%)"}, "notes_on_the_results": {"doubts": ["By r²SCAN+rVV10 this form wouldn't be taken up in 100 s at 100 Pa and then stay for a second, between 100 and 300 °C, so the layer may not form.", "The layer that we call full hides 22% of the face, not counting the face's own groups, and has an opening 10.3 Å wide. Molecules in another form might fill that."]}}}, "precursor_on_a_full_layer": {"Cu(111)": "It wasn't calculated, since this layer isn't shown to stay at any of these temperatures, by any of the methods.", "SiOCH": "It wasn't calculated, since this layer isn't shown to stay at any of these temperatures, by any of the methods."}, "precursor_on_a_layer_with_one_molecule_missing": {"Cu(111)": "It wasn't calculated, since this layer isn't shown to stay at any of these temperatures, by any of the methods.", "SiOCH": "It wasn't calculated, since this layer isn't shown to stay at any of these temperatures, by any of the methods."}, "comparison": {"about": "These are calculated steps on ideal slabs, and no forecast of whether or where a film grows, even where the methods agree. A rule that we built on such steps called 22 of 50 published cases of selective deposition rightly (44%), where always saying “no selectivity” gets 25. What follows comes from the same states as the rates above. The precursor's uptake is how often an empty site gains it for at least a second. Where the bound molecule stays that long, every collision is assumed to count, less any that a calculated saddle before that state turns back. Otherwise it's the collisions times the chance of its likeliest reaction that leaves its central atom there. It has a range where a product can fall back or carry that atom off, or where the whole molecule, if it ignored its neighbours, would fill most sites but leaves within a second, as the further step that uses that state up takes a second or no time. Where r²SCAN+rVV10 has a by-product leave within that second, its calculated exit is the further step, and gives no range. By our own criterion the inhibitor stays where a lone molecule takes the layer's form within 100 s at 100 Pa, and then can't return to the gas within a second. A form that loses an H to a metal, or an acidic one to a bare metallic nitride's N or a metal's adsorbed O (whose hop to the metal is assumed), stays instead unless it's over 0.2 eV uphill in free energy, with that H adsorbed or gone as H₂ at 0.1 Pa, and always where we lack the H's energy. The layer is then taken to be complete, unless heat removes one of its molecules, or takes one over the top of a scission on a metal (other than a β hydrogen's), within a second, which may only thin it, and the precursor then has no rate. Nor has it where a form that wouldn't last crosses such a top, or loses one of two fragments other than H, sooner than it returns to the gas. Otherwise, where no form stays the surface is taken to be clean, though a few molecules may still break there, and where only another form does, whose layer wasn't calculated, the precursor has no rate. A layer is full by our own cut-off on what a further molecule gains, and a missing molecule's site is as it was before the inhibitor came. Further bonds, cross-links and reactions of a molecule's leftover ligands are left out, and only a few sorts of loss were searched. A form that has given off a by-product is assumed not to return, though on a hydroxylated oxide it might, by taking a neighbouring OH's proton.", "the_inhibitor's_fate": {"Cu(111)": {"r²SCAN+rVV10": ["reacts too slowly to stay", "reacts too slowly to stay", "doesn't stay"], "rev-vdW-DF2": ["reacts too slowly to stay", "doesn't stay", "doesn't stay"], "optB88-vdW": ["reacts too slowly to stay", "doesn't stay", "doesn't stay"]}, "SiOCH": {"r²SCAN+rVV10": ["reacts too slowly to stay", "reacts too slowly to stay", "reacts too slowly to stay"], "rev-vdW-DF2": ["reacts too slowly to stay", "reacts too slowly to stay", "reacts too slowly to stay"], "optB88-vdW": ["reacts too slowly to stay", "reacts too slowly to stay", "reacts too slowly to stay"], "HSE06-D3(BJ)": ["reacts too slowly to stay", "reacts too slowly to stay", "reacts too slowly to stay"], "ωB97M-V": ["reacts too slowly to stay", "reacts too slowly to stay", "reacts too slowly to stay"]}}, "log10_of_the_precursor's_uptake_on_Cu(111)_over_that_on_SiOCH": {"without the inhibitor": {"r²SCAN+rVV10": ["16.4 to 22.8", 15.8, 12.6], "rev-vdW-DF2": ["12.1 to 15.0", 11.2, 8.9], "optB88-vdW": ["9.4 to 18.1", 9.8, 7.6], "spread": [7.8, 6.0, 5.0]}}, "at_250_C": {"the inhibitor": "By r²SCAN+rVV10, on Cu(111) the inhibitor reacts too slowly to stay, and on SiOCH it reacts too slowly to stay. On Cu(111) the inhibitor would react in about 10^2.4 s, so a longer dose or a slightly lower barrier would leave some of it.", "without the inhibitor": "By r²SCAN+rVV10, on Cu(111) the precursor is taken up by reacting (Ru(EtCp)₂ → C₁₄H₁₇Ru* + H*, by C–H scission), at about 10^1 s⁻¹. On Cu(111) that holds only if the H that it loses doesn't return. On SiOCH the precursor is taken up by reacting (O–H* + Ru(EtCp)₂ → O–Ru(EtCp)* + EtCpH), at under 10^-10 s⁻¹. On SiOCH part of that reaction's way has no calculated top, so the rate may be too high. Its calculated uptake is at least tenfold faster on Cu(111) by all 3 methods."}}, "run_times": {"about": "Measured hours of all the calculations that this pair draws on, most of which other records share. A card is a GPU.", "programs": ["dft", "dft", "PET-MAD-S 1.6.0", "simple-dftd3 1.7"], "r²SCAN+rVV10": {"core_hours": 1282.19, "card_hours": 0.04}, "rev-vdW-DF2": {"core_hours": 121.44}, "optB88-vdW": {"core_hours": 115.33}, "HSE06-D3(BJ)": {"core_hours": 7.59, "card_hours": 0.04}, "ωB97M-V": {"core_hours": 27.42, "card_hours": 0.1}, "searches, and other runs": {"core_hours": 280.5, "card_hours": 0.12}}}